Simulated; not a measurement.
{"formula": "Ca2Al2Hf2O9", "space_group": "Pbcn", "property": "point defect", "of": {"defect": "O vacancy", "site": ["O", "8d", 0.0125, 0.2318, 0.9266]}, "method": {"name": "HSE06 supercell at one k-point, with the atoms held where r²SCAN left them after a search in PBEsol, and corrected for its size", "program": "VASP 6.6.1, with our DFT code for the band gap and the permittivities, and pydefect 0.10.1 for the correction", "known_error": "Seven anion vacancies' levels were 0.5 eV from measured ones on average."}, "notes": ["VASP then ran HSE06 on seven of the defect's structures and on the perfect cell, with the atoms held. Those are the states that were stable in r²SCAN or might become so, and the hybrid hasn't tested any other charge. The valence-band top is the perfect cell's highest level, moved by r²SCAN's step from its k-point to the true top, and the gap of 6.8 eV is HSE06's by our DFT code. These values leave out spin–orbit coupling, which hardly changes the ground state's gap.", "Only the nearest neighbours are listed, so longer bonds may be left out.", "The remaining notes are on the crystal's structure and ground state.", "The gap in r²SCAN is typically 20 to 30% too narrow, by our tests."], "caution": "Some of these results are doubtful; see the notes after them.", "structure": {"cell": {"a": 9.074, "b": 5.53, "c": 14.904}, "sites": [["Ca", "8d", 0.0643, 0.1392, 0.1442], ["Al", "8d", 0.1586, 0.3073, 0.528], ["Hf", "8d", 0.1537, 0.3587, 0.8326], ["O", "4c", 0, 0.4816, 0.25], ["O", "8d", 0.0125, 0.2318, 0.9266], ["O", "8d", 0.1636, 0.3108, 0.4095], ["O", "8d", 0.1645, 0.0309, 0.7724], ["O", "8d", 0.2279, 0.4227, 0.0723]], "relaxed_in": "r²SCAN", "starting_structure": "a guess, made by putting other elements into another crystal's structure, and relaxing or resizing it with learned potentials"}, "values": {"host_band_gap_eV": 6.84, "stable_charges": [2, 0, -1, -2], "further_charges_may_be_stable": true, "transition_levels": [{"charges": "+2/0", "above_valence_band_eV": 3.94, "below_conduction_band_eV": 2.91}, {"charges": "0/-1", "above_valence_band_eV": 6.24, "below_conduction_band_eV": 0.61}, {"charges": "-1/-2", "above_valence_band_eV": 6.27, "below_conduction_band_eV": 0.57}]}, "ground_state": {"method": "r²SCAN", "program": "our DFT code", "energy_above_hull_meV_per_atom": 0, "magnetic_order": "none"}, "notes_on_the_results": {"notes": ["Charges from +2 to −4 were calculated, in a supercell of 120 atoms whose images lie 10.6 Å apart. There, at one mean-value k-point, away from Γ, VASP relaxed 22 defect structures with PBEsol, and then, with r²SCAN, the best at each charge that the defect held. A relaxation stops, often at its first step in the second functional, once it is predicted to gain under 4 meV more in the first or 8 meV in the second, and that gain is counted. One that runs out of steps may have up to 50 meV left. The size correction (after Kumagai and Oba) uses a static permittivity of 10.1 to 13.8 by axis. Of three sites it is on the one that is lowest at a charge of +2, by 0.13 and 0.73 eV in PBEsol. Its other charges were started only there, and on another site its levels may differ. Of the five sites that O has, only three were calculated.", "The study in r²SCAN has these doubts. A charge more negative than −2 would be unusual for this defect, and isn't counted. Whether a charge more negative than −2 is stable isn't known, since that turns on an energy that this method can't give. The hybrid ran only on its structures, so a level beside a charge of −3 isn't settled here either.", "As the Fermi level rises through the gap, the defect's charge seems to go from +2 to 0, then −1, then −2, then −3. (+2/0) lies 3.94 eV above the valence-band top and 2.91 eV below the conduction-band bottom. It takes more than one electron at once (negative U), and there the charge +1 lies 0.19 eV higher. (0/−1) lies 6.24 eV above the valence-band top and 0.61 eV below the conduction-band bottom. (−1/−2) lies 6.27 eV above the valence-band top and 0.57 eV below the conduction-band bottom. (−2/−3) isn't settled, and came out 6.68 eV above the valence-band top and 0.16 eV below the conduction-band bottom.", "Counting from the valence-band top, the study from r²SCAN's energies, in the same gap, has (+2/0) at 3.89 eV; (0/−1) at 6.14 eV; (−1/−2) at 6.25 eV; (−2/−3) at 6.59 eV. Not all of that study's levels are settled.", "At a charge of +2, one Al atom nearby moves 1.1 Å away from the site, and then has 4 O at 1.73 to 1.89 Å. At a charge of 0, its nearest Al (at first 1.74 Å away) moves about 0.25 Å inwards, and its nearest Hf (at first 2.02 Å away) moves about 0.05 Å outwards. At a charge of −1, with one unpaired electron and 58% of the atoms' spin on one Hf, its nearest Al (at first 1.74 Å away) moves about 0.25 Å inwards, and its nearest Hf (at first 2.02 Å away) moves about 0.1 Å inwards. At a charge of −2, its nearest Al (at first 1.74 Å away) moves about 0.3 Å inwards, and its nearest Hf (at first 2.02 Å away) moves about 0.1 Å inwards. At a charge of −3, with one unpaired electron and 63% of the atoms' spin on one Hf, its nearest Al (at first 1.74 Å away) moves about 0.35 Å inwards, and its nearest Hf (at first 2.02 Å away) moves about 0.25 Å inwards.", "That near the conduction-band bottom, and at so high a charge, (−2/−3) may not lie in the gap at all, given the error of the correction for the cell's size. At a charge of −3 the defect has more electrons than its kind usually holds. The extra electrons may be trapped on the host's atoms beside it, and no run shows whether they would be lower if trapped far away.", "The charge −1 is stable by only 0.01 eV, which is within this method's error, so it may not be stable at all. In the study in r²SCAN, the last electron at a charge of −1 and −2 is bound hardly more deeply, if at all, than one that traps itself in the perfect crystal, which gains 0.68 eV with its self-interaction avoided. So it may belong or pass to the host, and those charges may not be stable. HSE06 often makes so wide a gap too narrow, by a few tenths of an eV or, in the widest, by over 2 eV, so levels may lie further from one edge or both than is given, and one just inside the true gap may be missed."]}, "run_times": {"this_property": ["Our DFT code, HSE06 single point with band energies (60 atoms, 8 k-points, bands at 2 k-points): 2.5 min on 32 vCPUs (AMD EPYC).", "Our DFT code, r²SCAN single point with band energies (60 atoms, 30 k-points, bands at 4 k-points): 24 s on 16 vCPUs (Intel Xeon).", "Our DFT code, r²SCAN DFPT Γ-point phonons, permittivity and Born charges with their ground state (60 atoms, 12 k-points, further k-points of its own for the field's response): 6.5 min on 16 vCPUs (Intel Xeon).", "pydefect, finite-size charge corrections, 30 runs: 2 to 4 s each on 4 vCPUs, summing to 73 s.", "Its runs, timed or not, include those on the perfect crystal, and the semilocal search for the defect's structures."]}}